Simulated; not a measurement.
{"material": "amorphous SiO₂/largely crystalline HfO₂ with an oxide layer of 50% B and 50% Ca", "family": "dipole layers between amorphous silica and largely crystalline hafnia", "design": {"dopant": "Ca", "codopant": "B", "share": 50}, "added_cations_1e14_per_cm2": {"B": 3.63, "Ca": 3.63}, "method": "Learned potentials made this structure. NEP89 quenched the two films, and PET-MAD relaxed them, and then, with every mass set to 25 u, melted the middle of the stack at 5000 K, held it at 3200 K for 4.5 ps, cooled it to 1400 K in 9 ps and then to 100 K, and relaxed it. r²SCAN at 500 eV (PAW, Γ point, dipole correction) then relaxed it for up to 12 steps, towards 0.12 eV/Å. Atoms tagged 0 stayed where the potentials put them, and those tagged 2 moved as one body. The undoped stacks' and crystalline oxides' values were calculated beforehand in the DFT code, with the same PAW files. A threshold shift is the vacuum step of a blank, which is the same stack with a layer of HfO₂, less this stack's.", "check_against_measurements": "This method missed its check: for six elements, differences between mean shifts were 0.32 V off, where 0.25 was allowed and predicting no change gives 0.44. That supports a large change's direction, and not its size. The other quantities are unchecked. No measured shift was compared for B. No measured shift was compared for Ca.", "limits": "There is no silicon channel, gate metal or fixed charge, and the layer was put at the interface by hand. The potentials have no explicit long-range electrostatics. PET-MAD's energies favour large dipoles more than r²SCAN's do, so it probably exaggerates differences between layers. The slab's free faces can set its gap. The melt's height is fixed by an assumed volume for each oxide, which the added thickness mostly repeats.", "note": "This is one small glass. Its step scatters from glass to glass by 0.6 to 1.2 V, depending on the layer, so only the mean of many is a prediction. A state's shares are as the DFT code divides it among the atoms, and another division would give other shares.", "zero_of_the_shifts": "The blank only adds HfO₂ to HfO₂, which should shift nothing, yet its vacuum step lies 0.26 ± 0.05 V from that of the stack with no layer, for an unknown cause. So the zero of these shifts is unsure by about that much, and those from the blank were mostly more negative than the measured ones.", "threshold_shift_of_all_cells_V": {"mean": -0.657, "standard_error": 0.076, "cells": 128, "mean_from_the_stack_with_no_layer": -0.392}, "r2SCAN": {"vacuum_step_hafnia_less_silica_eV": -0.937, "slab_gap_eV": 4.411, "highest_filled_state_shares": {"O": 0.95, "Si": 0.0, "Hf": 0.05, "Ca": 0.0, "B": 0.0}, "lowest_empty_state_shares": {"O": 0.57, "Si": 0.04, "Hf": 0.28, "Ca": 0.07, "B": 0.03}, "threshold_shift_V": -1.062, "largest_force_left_eV_per_angstrom": 0.093, "dopants": {"B": {"effective_coordination_number": 2.93, "oxygen_bond_angstrom": 1.37, "share_of_its_oxygens_on_Si": 0.0, "share_of_its_oxygens_on_Hf": 0.7}, "Ca": {"effective_coordination_number": 4.55, "oxygen_bond_angstrom": 2.353, "share_of_its_oxygens_on_Si": 0.27, "share_of_its_oxygens_on_Hf": 0.6}}, "Si_O_Si_bridges": 47, "oxygens_on_one_Si": 2, "O_O_bonds": 0}, "HSE06_on_that_structure": {"vacuum_step_hafnia_less_silica_eV": -1.008, "slab_gap_eV": 5.463}, "structure_from_the_learned_potentials": {"cell_angstrom": [10.5, 10.5, 29.0], "elements": "O O O O Si O O Si O O O Si O O Si O O Si O O O O O O O O O O Si O Si O Si O O Si O Si O O O O Si O Si O O Si O O Si Si Si O O Si O O O O O Si Si O Si Si O Si Si Si O O O O O O O O O O O Hf Hf O Hf Hf O O O O O O O O O O O O O Hf O Hf O Hf O O O Hf O O O O Hf O O O O O Hf O Hf O Hf Hf Hf Hf Hf Hf Hf Hf O O O Hf Hf O O Hf O O O Hf O Hf O O O O O O O Ca Ca O B O Ca B B O B Ca", "tags": "101111010100111100110011010010011000100010010101010101110000000101001001112111112221212111222121222222121211122211112212112111112122122222221112111111111111111111", "positions_angstrom": [[1.134, 2.035, 9.952], [8.316, 8.392, 5.63], [4.936, 4.424, 11.949], [1.763, 0.721, 12.116], [1.482, 2.237, 11.517], [8.837, 4.76, 12.408], [6.318, 6.711, 5.451], [4.112, 3.625, 10.755], [1.421, 1.264, 5.705], [6.547, 0.662, 10.46], [6.534, 1.057, 6.13], [5.37, 5.598, 6.143], [4.308, 9.788, 10.475], [4.093, 4.814, 9.63], [8.8, 9.016, 11.675], [0.18, 2.868, 12.24], [9.181, 1.003, 5.771], [1.27, 0.757, 9.002], [7.799, 10.039, 12.465], [8.154, 2.146, 11.965], [0.269, 9.429, 5.906], [5.67, 9.144, 5.938], [8.566, 7.548, 12.397], [3.432, 7.452, 9.379], [2.613, 5.385, 7.746], [6.83, 6.01, 11.212], [7.86, 4.992, 8.307], [8.038, 2.604, 7.488], [5.513, 5.962, 12.18], [3.978, 0.631, 5.906], [2.709, 4.539, 6.362], [9.254, 6.197, 10.241], [3.731, 8.277, 10.774], [3.137, 3.019, 6.659], [5.168, 0.045, 8.203], [8.206, 8.943, 8.53], [1.233, 9.91, 9.854], [0.126, 0.5, 6.288], [1.202, 4.577, 5.769], [2.591, 0.856, 8.075], [2.729, 3.254, 11.566], [9.595, 8.329, 7.951], [6.825, 8.054, 6.212], [4.616, 7.246, 11.653], [2.78, 1.459, 6.574], [4.51, 2.138, 10.068], [8.992, 4.563, 5.968], [8.376, 6.111, 11.608], [10.44, 6.802, 5.977], [5.815, 1.274, 13.0], [10.389, 5.257, 6.45], [1.326, 9.772, 11.467], [3.793, 6.082, 8.586], [10.332, 9.416, 11.977], [9.306, 3.626, 10.09], [6.989, 0.982, 12.009], [3.939, 5.173, 5.474], [8.042, 10.459, 7.964], [7.034, 8.044, 7.841], [0.086, 0.824, 7.901], [4.993, 6.322, 7.543], [9.786, 8.22, 6.336], [7.77, 4.099, 6.957], [8.334, 8.935, 10.136], [9.235, 4.966, 9.176], [5.081, 0.576, 9.769], [6.305, 4.276, 6.299], [5.329, 0.082, 6.58], [9.215, 3.324, 11.69], [7.97, 1.132, 6.852], [10.423, 5.112, 8.085], [2.393, 8.582, 11.686], [5.894, 6.27, 13.71], [8.007, 5.038, 18.297], [5.762, 7.063, 23.495], [8.765, 8.925, 15.546], [4.273, 3.444, 16.069], [1.553, 8.072, 15.017], [9.896, 0.03, 19.905], [4.49, 0.014, 19.93], [8.524, 1.812, 21.733], [1.804, 8.808, 23.121], [4.391, 0.06, 22.022], [2.799, 0.04, 16.298], [9.638, 3.562, 22.022], [6.27, 5.588, 19.54], [5.803, 5.306, 21.539], [1.672, 7.857, 17.587], [7.032, 0.989, 15.567], [9.831, 6.968, 19.884], [8.204, 7.058, 23.547], [2.952, 0.059, 23.546], [3.276, 5.31, 21.734], [8.282, 6.921, 16.73], [0.511, 7.061, 23.493], [4.993, 5.414, 17.976], [5.762, 3.559, 23.497], [0.554, 8.808, 21.536], [2.952, 3.559, 23.549], [1.804, 5.309, 23.121], [8.203, 0.059, 23.545], [7.056, 8.808, 23.122], [7.084, 7.353, 19.315], [1.805, 1.807, 23.121], [1.884, 7.026, 19.855], [0.553, 5.31, 21.535], [0.998, 4.607, 15.226], [0.41, 8.668, 19.332], [4.649, 7.06, 19.958], [3.275, 1.811, 21.733], [8.526, 8.809, 21.732], [8.524, 5.31, 21.731], [0.484, 1.653, 19.278], [7.785, 2.549, 18.058], [7.022, 10.491, 19.262], [1.614, 10.28, 18.915], [8.203, 3.561, 23.549], [5.802, 1.801, 21.539], [3.416, 8.688, 15.815], [0.552, 1.8, 21.537], [3.326, 6.871, 18.447], [2.25, 5.065, 18.139], [7.055, 1.808, 23.123], [5.913, 8.908, 19.453], [6.273, 1.814, 19.413], [0.554, 5.448, 19.43], [3.803, 3.567, 17.976], [1.425, 6.368, 16.075], [4.39, 3.56, 22.025], [3.388, 0.368, 18.263], [2.952, 7.059, 23.547], [5.803, 8.807, 21.539], [4.731, 3.528, 19.826], [9.641, 0.06, 22.02], [7.055, 5.309, 23.123], [3.275, 8.809, 21.732], [0.512, 3.561, 23.491], [4.39, 7.061, 22.022], [5.762, 0.06, 23.495], [0.511, 0.06, 23.493], [4.326, 8.77, 17.848], [10.103, 3.544, 16.086], [4.935, 1.691, 17.885], [9.641, 7.06, 22.02], [10.221, 5.49, 17.39], [7.279, 3.696, 19.968], [8.456, 4.635, 16.02], [4.903, 9.252, 14.795], [3.444, 6.597, 16.192], [9.713, 8.697, 17.661], [0.077, 2.078, 17.366], [4.869, 1.279, 15.013], [0.321, 9.94, 16.028], [10.272, 3.569, 19.8], [8.709, 5.599, 17.065], [2.445, 2.17, 18.691], [6.927, 8.517, 14.223], [8.134, 1.478, 15.291], [7.868, 3.702, 18.717], [9.284, 1.951, 14.97], [8.89, 8.176, 16.674], [5.488, 5.222, 15.661]]}, "structure_after_r2SCAN": {"cell_angstrom": [10.5, 10.5, 29.0], "elements": "O O O O Si O O Si O O O Si O O Si O O Si O O O O O O O O O O Si O Si O Si O O Si O Si O O O O Si O Si O O Si O O Si Si Si O O Si O O O O O Si Si O Si Si O Si Si Si O O O O O O O O O O O Hf Hf O Hf Hf O O O O O O O O O O O O O Hf O Hf O Hf O O O Hf O O O O Hf O O O O O Hf O Hf O Hf Hf Hf Hf Hf Hf Hf Hf O O O Hf Hf O O Hf O O O Hf O Hf O O O O O O O Ca Ca O B O Ca B B O B Ca", "tags": "101111010100111100110011010010011000100010010101010101110000000101001001112111112221212111222121222222121211122211112212112111112122122222221112111111111111111111", "positions_angstrom": [[1.121, 2.021, 9.959], [8.316, 8.392, 5.63], [4.973, 4.351, 11.897], [1.758, 0.698, 12.107], [1.481, 2.224, 11.521], [8.82, 4.745, 12.38], [6.318, 6.711, 5.451], [4.112, 3.584, 10.719], [1.421, 1.264, 5.705], [6.585, 0.651, 10.416], [6.534, 1.057, 6.13], [5.37, 5.598, 6.143], [4.367, 9.747, 10.485], [4.092, 4.795, 9.613], [8.812, 8.987, 11.662], [0.174, 2.854, 12.233], [9.181, 1.003, 5.771], [1.27, 0.757, 9.002], [7.833, 10.028, 12.43], [8.175, 2.128, 11.938], [0.269, 9.429, 5.906], [5.67, 9.144, 5.938], [8.54, 7.519, 12.358], [3.437, 7.445, 9.384], [2.613, 5.385, 7.746], [6.843, 5.974, 11.104], [7.86, 4.992, 8.307], [8.038, 2.604, 7.488], [5.55, 5.885, 12.101], [3.978, 0.631, 5.906], [2.709, 4.539, 6.362], [9.283, 6.198, 10.228], [3.764, 8.248, 10.784], [3.137, 3.019, 6.659], [5.168, 0.045, 8.203], [8.206, 8.943, 8.53], [1.246, 9.9, 9.84], [0.126, 0.5, 6.288], [1.202, 4.577, 5.769], [2.591, 0.856, 8.075], [2.731, 3.236, 11.541], [9.595, 8.329, 7.951], [6.825, 8.054, 6.212], [4.634, 7.18, 11.639], [2.78, 1.459, 6.574], [4.507, 2.099, 10.046], [8.992, 4.563, 5.968], [8.374, 6.088, 11.569], [10.44, 6.802, 5.977], [5.838, 1.265, 12.926], [10.389, 5.257, 6.45], [1.342, 9.746, 11.448], [3.793, 6.082, 8.586], [10.358, 9.351, 11.962], [9.312, 3.621, 10.074], [7.03, 0.954, 11.967], [3.939, 5.173, 5.474], [8.042, 10.459, 7.964], [7.034, 8.044, 7.841], [0.086, 0.824, 7.901], [4.993, 6.322, 7.543], [9.786, 8.22, 6.336], [7.77, 4.099, 6.957], [8.343, 8.923, 10.127], [9.235, 4.966, 9.176], [5.104, 0.55, 9.769], [6.305, 4.276, 6.299], [5.329, 0.082, 6.58], [9.216, 3.316, 11.669], [7.97, 1.132, 6.852], [10.423, 5.112, 8.085], [2.427, 8.577, 11.684], [6.007, 6.087, 13.619], [8.19, 4.253, 17.867], [6.038, 6.257, 23.125], [8.886, 8.316, 15.35], [4.401, 2.746, 15.713], [1.733, 7.091, 14.596], [10.139, -0.77, 19.528], [4.809, -0.714, 19.555], [8.8, 1.006, 21.362], [2.08, 8.003, 22.751], [4.666, -0.746, 21.652], [2.723, -0.781, 16.077], [9.914, 2.756, 21.652], [6.508, 4.79, 19.155], [6.078, 4.501, 21.169], [1.924, 7.06, 17.206], [7.084, 0.026, 15.232], [10.101, 6.166, 19.513], [8.48, 6.252, 23.177], [3.228, -0.746, 23.175], [3.551, 4.504, 21.363], [8.601, 6.173, 16.355], [0.787, 6.256, 23.123], [5.214, 4.618, 17.608], [6.038, 2.753, 23.126], [0.83, 8.002, 21.166], [3.228, 2.753, 23.179], [2.08, 4.503, 22.751], [8.479, -0.747, 23.175], [7.332, 8.003, 22.752], [7.32, 6.559, 18.905], [2.08, 1.002, 22.751], [2.152, 6.217, 19.477], [0.828, 4.504, 21.165], [1.216, 3.67, 14.954], [0.707, 7.858, 18.974], [4.911, 6.259, 19.585], [3.551, 1.005, 21.362], [8.802, 8.003, 21.362], [8.8, 4.505, 21.361], [0.755, 0.839, 18.986], [7.936, 1.776, 17.532], [7.268, 9.694, 18.804], [1.966, 9.478, 18.851], [8.479, 2.755, 23.178], [6.078, 0.996, 21.169], [3.416, 7.931, 15.446], [0.828, 0.995, 21.167], [3.59, 6.093, 18.061], [2.468, 4.276, 17.758], [7.331, 1.002, 22.753], [6.164, 8.116, 19.07], [6.454, 0.983, 19.01], [0.804, 4.641, 19.072], [3.998, 2.784, 17.625], [1.657, 5.482, 15.729], [4.665, 2.755, 21.655], [3.592, -0.454, 17.922], [3.228, 6.253, 23.176], [6.079, 8.002, 21.168], [4.958, 2.713, 19.453], [9.916, -0.745, 21.65], [7.331, 4.504, 22.753], [3.551, 8.004, 21.362], [0.788, 2.756, 23.121], [4.666, 6.256, 21.652], [6.038, -0.745, 23.124], [0.787, -0.746, 23.123], [4.532, 8.012, 17.498], [10.269, 2.727, 15.833], [5.11, 0.893, 17.458], [9.916, 6.254, 21.65], [10.436, 4.633, 17.048], [7.504, 2.855, 19.52], [8.688, 3.893, 15.596], [4.814, 8.783, 14.472], [3.676, 5.832, 15.841], [9.999, 7.942, 17.34], [0.278, 1.174, 17.043], [4.889, 0.676, 14.823], [0.275, 9.56, 15.863], [10.526, 2.761, 19.445], [8.931, 4.83, 16.668], [2.658, 1.373, 18.316], [6.951, 8.23, 14.191], [8.18, 0.593, 15.073], [8.027, 2.9, 18.244], [9.341, 1.064, 14.807], [9.14, 7.454, 16.371], [5.618, 4.523, 15.248]]}, "run_times": ["melt and quench of 2 cells with the learned potential PET-MAD, 64 runs (162 atoms): 2,116 to 6,489 s each on 4 vCPUs (AMD EPYC, Intel Xeon).", "r²SCAN relaxation, 128 runs (162 atoms): 113 to 1,052 s each on 16 vCPUs (AMD EPYC, Intel Xeon).", "HSE06 single point, 4 runs (162 atoms): 430 to 796 s each on 16 vCPUs (AMD EPYC, Intel Xeon)."]}